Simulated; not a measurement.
{"formula": "C10H10MnN8O6", "space_group": "P-1", "property": "band gap", "method": {"name": "HSE06, without phonons or spin–orbit coupling", "program": "dft"}, "notes": ["The least direct gap is taken within one spin.", "Excitations within a partly filled d shell can absorb light far below this gap.", "Coordinates of k are in the reciprocal axes of the conventional cell.", "The remaining notes are on the crystal's structure and ground state.", "r²SCAN+rVV10 can choose the wrong magnetic order, or give one to a crystal that really has none."], "caution": "The crystal's structure or ground state is in some doubt; see the notes after the results.", "values": {"band_gap_eV": 4.26, "gap_type": "indirect", "valence_top_at": "zone-boundary point k = (0, 0.5, 0)", "conduction_bottom_at": "zone-boundary point k = (0.5, 0.5, 0.5)", "least_direct_gap_eV": 4.35, "least_direct_gap_at": "zone-boundary point k = (0.5, 0.5, 0.5)"}, "structure": {"cell": {"a": 4.802, "b": 8.267, "c": 9.191, "alpha": 73.92, "beta": 91.15, "gamma": 76.42}, "sites": [["Mn", "1a", 0, 0, 0], ["C", "2i", 0.1219, 0.2728, 0.1259], ["C", "2i", 0.1276, 0.4472, 0.3028], ["C", "2i", 0.1326, 0.771, 0.6436], ["C", "2i", 0.2074, 0.4034, 0.1685], ["C", "2i", 0.3068, 0.9728, 0.6674], ["O", "2i", 0.1751, 0.2189, 0.011], ["O", "2i", 0.2039, 0.5639, 0.3453], ["O", "2i", 0.365, 0.819, 0.1468], ["N", "2i", 0.0452, 0.6435, 0.6062], ["N", "2i", 0.0512, 0.8085, 0.773], ["N", "2i", 0.1642, 0.9398, 0.7898], ["N", "2i", 0.2947, 0.873, 0.5738], ["H", "2i", 0.1082, 0.612, 0.5075], ["H", "2i", 0.3223, 0.717, 0.2203], ["H", "2i", 0.3393, 0.4758, 0.097], ["H", "2i", 0.4265, 0.0712, 0.6457], ["H", "2i", 0.4641, 0.2196, 0.9032]], "relaxed_in": "r²SCAN+rVV10", "starting_structure": "a measured one from the Crystallography Open Database"}, "ground_state": {"method": "r²SCAN+rVV10", "program": "dft", "energy_above_hull_meV_per_atom": 162, "band_gap_eV": 2.53, "magnetic_order": "ferromagnetic", "kind_of_order_is_decided_in_this_method": false}, "notes_on_the_results": {"notes": ["Both edges belong to the majority spin.", "The remaining notes are on the crystal's structure and ground state.", "Its volume ends 5% smaller than in the measured structure from which it began. The calculation leaves out thermal and zero-point expansion.", "The magnetic order is undecided, since the lowest states are too close to rank with confidence.", "The gap depends on the order: in r²SCAN+rVV10 and on the same k-points, another state, with opposed spins and no net moment, has a gap that is 0.05 eV wider."], "on_the_method": {"known_error": "We have no test on such salts of divalent manganese, and in our tests on ten ionic halides without moments, to which it gave 4 to 6 eV, HSE06 was 1.1 to 2.6 eV narrower than the measured band gap."}}, "run_times": {"this_property": ["HSE06 single point with band energies (35 atoms, 24 k-points, bands at 4 k-points, spin-polarised): 44 s on 16 vCPUs (AMD EPYC)."]}}